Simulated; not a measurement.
{"formula": "MgCd4S5", "space_group": "R3m", "property": "surface energy and band edges", "of": {"face": "(0 1 -1 2)", "terminations": ["S, with Cd at 0.35 Å, S at 0.70 Å, Cd at 1.05 Å, S at 1.43 Å and Mg at 1.77 Å beneath it as cut", "Cd, with S at 0.35 Å, Cd at 0.70 Å, S at 1.05 Å and Mg at 1.41 Å beneath it as cut"]}, "method": {"name": "r²SCAN+rVV10 on a slab", "program": "dft"}, "notes": ["The cut breaks 7.2 Cd–S (2.53 Å) and 1.4 Mg–S (2.48 Å) bonds per nm², for the two new faces together.", "The slab's two sides differ, so its energy and stress are their means, and any pair of numbers is in the order of the terminations.", "The slab is bare and stoichiometric. A learned potential (PET-OMat) chose its cut.", "The remaining notes are on the crystal's structure and ground state.", "The gap in r²SCAN+rVV10 is typically 20 to 30% too narrow, by our tests."], "caution": "Some of these results are doubtful; see the notes after them.", "structure": {"cell": {"a": 4.108, "c": 50.325}, "sites": [["Mg", "3a", 0, 0, 0], ["Cd", "3a", 0, 0, 0.2], ["Cd", "3a", 0, 0, 0.398], ["Cd", "3a", 0, 0, 0.6008], ["Cd", "3a", 0, 0, 0.7991], ["S", "3a", 0, 0, 0.1497], ["S", "3a", 0, 0, 0.3476], ["S", "3a", 0, 0, 0.5506], ["S", "3a", 0, 0, 0.7488], ["S", "3a", 0, 0, 0.9515]], "relaxed_in": "r²SCAN+rVV10", "starting_structure": "a calculated one from the Alexandria database", "slab": {"atoms": 50, "thickness_A": 17.6, "surface_cell": {"a": 4.11, "b": 16.94, "gamma": 90.0}}}, "values": {"mean_surface_energy_J_per_m2": null, "ionisation_energy_eV": null, "electron_affinity_eV": null}, "ground_state": {"method": "r²SCAN+rVV10", "program": "dft", "energy_above_hull_meV_per_atom": 16, "magnetic_order": "none"}, "notes_on_the_results": {"notes": ["As cut, the slab seems to have an electric field inside, from a polar cut or from charge that passes between its sides, and it wasn't relaxed. Another termination of this face needn't have one. Such a field tilts a slab's levels, and makes its energy depend on its thickness. So its figures are unreliable, and none is given as a value."], "on_the_method": {"known_error": "None applies, since it gives no value."}}, "run_times": {"this_property": ["The learned potential PET-OMat, first guess at the structure, which DFT may not use (10 atoms): 10 s on 4 vCPUs (AMD EPYC).", "The learned potential PET-OMat, screening and relaxations of candidate slabs, 4 runs (at most 128 atoms): from 37 s (1 face) to 3.7 min (14 faces) on 16 vCPUs (Intel Xeon), summing to 7.0 min.", "r²SCAN+rVV10 relaxation in a fixed cell, 4 runs (cell with vacuum): from 33 s (50 atoms, 3 k-points, 4 steps) to 88 s (80 atoms, 4 k-points, 4 steps) on 16 vCPUs (AMD EPYC), summing to 4.0 min.", "r²SCAN+rVV10 single point, 19 runs: from 15 s (20 atoms, 42 k-points) to 13 min (100 atoms, 28 k-points, cell with vacuum) on 16 vCPUs, summing to 46 min.", "r²SCAN+rVV10 single point, 4 runs (10 atoms): from 16 s to 27 s (both of those: 72 k-points) on 4 vCPUs (AMD EPYC), summing to 85 s.", "r²SCAN+rVV10 single point with band energies, 2 runs (80 atoms, cell with vacuum): 4.0 min (6 k-points, bands at 17 k-points) and 4.6 min (5 k-points, bands at 15 k-points) on 16 vCPUs.", "r²SCAN+rVV10 single point with band energies, 2 runs (10 atoms, bands at 1 k-point): 8 s (25 k-points) and 11 s (49 k-points) on 4 vCPUs (AMD EPYC).", "HSE06 single point (10 atoms, 49 k-points): 24 s on 16 vCPUs (AMD EPYC).", "HSE06 single point, 2 runs (50 atoms, cell with vacuum): 13 min (2 k-points) and 31 min (3 k-points) on 16 vCPUs (AMD EPYC).", "Together these used 30 vCPU-hours.", "These runs were for 6 cuts of its faces together."]}}